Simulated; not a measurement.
{"formula": "ZrNb(PO4)3", "space_group": "R3c", "property": "large polarons", "method": {"name": "r²SCAN, by Fröhlich's model and Feynman's solution of it, from the band masses, the Born charges and the vibrations at Γ", "program": "dft", "known_error": "In our tests on six simple semiconductors and halides, the electrons' coupling lay within 20% of the value that follows from measurements in five (listed by Devreese, arXiv:cond-mat/0004497) and was half of it in CuCl (whose measured phonon we took from memory), and holes, edges of d or f bands and compounds of Pb, Bi or Po weren't tested."}, "notes": ["Masses are in electron masses, at the polar phonons' energy from each band edge, and α is the Fröhlich coupling. The model leaves out short-range forces, which can trap a carrier whatever its α.", "Here k is in the reciprocal vectors of the cell that is given.", "The remaining notes are on the crystal's structure and ground state.", "In a wide-gap oxide of Ti, V, Nb, Ta, Mo or W, the gap in r²SCAN is typically 0 to 15% below the measured edge of absorption, by our tests."], "structure": {"cell": {"a": 8.811, "c": 22.519}, "sites": [["Zr", "6a", 0, 0, -0.0022], ["Nb", "6a", 0, 0, 0.2159], ["P", "18b", 0.0584, 0.3805, 0.2749], ["O", "18b", 0.0201, 0.1954, 0.5537], ["O", "18b", 0.0463, 0.2002, 0.2653], ["O", "18b", 0.1418, 0.458, 0.6182], ["O", "18b", 0.1755, 0.4663, 0.3299]], "relaxed_in": "r²SCAN", "starting_structure": "a calculated one from the Materials Project"}, "values": {"electron_frohlich_coupling": 5.4, "electron_polaron_binding_meV": 517, "electron_polaron_mass_m_e": null, "hole_frohlich_coupling": 8.48, "hole_polaron_binding_meV": null, "hole_polaron_mass_m_e": null, "mean_longitudinal_polar_phonon_meV": 88}, "ground_state": {"method": "r²SCAN", "program": "dft", "energy_above_hull_meV_per_atom": 0, "magnetic_order": "none"}, "notes_on_the_results": {"notes": ["ε∞ is 3.13 and ε₀ is 10.6, and 1/ε∞ − 1/ε₀, as a mean over directions, is 0.225. The longitudinal polar modes that screen most lie between 55 and 155 meV.", "Electrons, at the zone-boundary point k = (0, 0.5, 1): the conductivity mass is 4.1, and α uses ⟨√m⟩² = 3.5. Summed over the polar modes, α is 5.40, and with a mean phonon of 88 meV the length √(ħ/2mω) is 3.5 Å. The polaron is bound by 517 meV, and its mass is 31. With the band's anisotropy, the coupling adds to the polaron's mass, to first order, as α = 6.83 would in a round band. By direction and band, the masses run from about 1.7 to 17 or more, so one mass stands for them only roughly. The polaron's mass counts as no value, since at so strong a coupling it rises steeply with any error in α, and the carrier may trap itself. Many carriers would lie further from the edge than the band was followed, so the conductivity mass and the polaron's mass are rough.", "Holes, at the zone-boundary point k = (0, 0.5, 1): the conductivity mass is 8.8, and α uses ⟨√m⟩² = 8.6. Summed over the polar modes, α is 8.48, and with a mean phonon of 88 meV the length √(ħ/2mω) is 2.2 Å. The polaron is bound by 928 meV, and its mass is 900. With the band's anisotropy, the coupling adds to the polaron's mass, to first order, as α = 11.46 would in a round band. By direction and band, the masses run from about 2.9 to 210 or more, so one mass stands for them only roughly. The polaron's binding and mass count as no value, since so strongly coupled a carrier may well trap itself and hop, which a large polaron's model doesn't describe. Many carriers would lie further from the edge than the band was followed, so the conductivity mass and the polaron's mass are rough.", "Each band within 0.12 eV of an edge is calculated out to 0.4 Å⁻¹ from it, and interpolated smoothly between the calculated directions. The conductivity mass is from the carriers' mean squared speed in those bands, by Boltzmann's weights. Their kT is set to two fifths of the phonons' energy, so that a parabolic band's current would be carried at that energy.", "For the coupling and the range of masses, a band is taken as a parabola in each direction, which understates α and the polaron's mass where it flattens further out. Where it doesn't reach the phonons' energy, the parabola is fitted where it comes nearest to that, and is rough. In the coupling, a split-off band counts by its Boltzmann factor at 300 K, or is left out if it's over 0.04 eV away and flat in some direction. A polaron's mass is the conductivity mass times the factor that Feynman's whole solution gives for the ellipsoid that best fits its band."]}, "run_times": {"this_property": ["r²SCAN DFPT Γ-point phonons, permittivity and Born charges with their ground state (34 atoms, 25 k-points, further k-points of its own for the field's response): 1.9 min on 16 vCPUs (AMD EPYC).", "r²SCAN single point with band energies (34 atoms, 25 k-points, bands at 98 k-points): 50 s on 16 vCPUs (AMD EPYC).", "Together these used 43 vCPU-minutes."]}}